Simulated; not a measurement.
{"material": "amorphous Ti₈₈Si₁₂ oxide", "nominal_atomic_percent": {"O": 66.67, "Si": 4.0, "Ti": 29.33}, "how_its_cells_were_made": "The learned potential PET-MAD-S 1.6 cooled 6 melts of about 99 atoms (starting temperature 2900 to 3300 K) at 63 to 72 K/ps, with its pressure corrected to DFT's, to 45% of their starting temperature, and then to 300 K in a few ps. VASP, in r²SCAN+rVV10 without spin, then relaxed each glass's atoms and volume at 0 K. Springs kept the hot anions from pairing. So fast a quench leaves more disorder than a real glass has, and the composition may really crystallise or unmix.", "cell": "Number 3 of 6. One cell's values scatter about the glass's.", "atoms_in_the_cell": {"O": 66, "Si": 4, "Ti": 29}, "structure": {"method": "A learned potential's quench, last relaxed in r²SCAN+rVV10 by our DFT code.", "cubic_cell_side_angstrom": 10.625, "positions_angstrom": {"O": [[9.67, 7.67, 5.7], [9.74, 10.35, 0.46], [2.08, 5.31, 9.98], [4.71, 5.97, 0.55], [7.47, 3.88, 9.06], [1.87, 1.64, 3.65], [1.88, 3.85, 7.89], [4.4, 7.94, 5.85], [2.64, 6.55, 7.9], [4.05, 7.11, 3.48], [8.36, 5.52, 7.44], [6.3, 10.12, 8.33], [3.97, 10.22, 0.03], [6.99, 6.02, 1.8], [3.89, 4.26, 6.35], [6.26, 8.89, 0.82], [0.5, 5.41, 6.56], [0.46, 2.65, 5.46], [2.94, 9.1, 2.3], [6.98, 3.79, 2.91], [4.61, 4.59, 8.73], [6.05, 5.72, 6.6], [1.54, 8.49, 6.56], [8.35, 1.83, 4.93], [9.86, 1.45, 2.81], [2.85, 10.11, 4.96], [5.88, 3.46, 0.51], [0.64, 3.11, 1.62], [5.39, 9.47, 3.24], [8.46, 2.34, 0.97], [1.29, 7.28, 3.94], [5.72, 10.48, 5.55], [0.84, 8.27, 0.81], [1.31, 9.97, 9.34], [9.25, 2.95, 7.35], [10.07, 8.79, 3.07], [4.23, 1.0, 2.27], [4.97, 7.01, 8.37], [10.09, 4.69, 9.21], [5.19, 1.98, 8.21], [7.82, 9.49, 4.33], [0.8, 0.89, 7.29], [6.99, 8.2, 6.69], [7.69, 6.23, 4.49], [8.97, 7.72, 0.6], [4.23, 4.54, 3.03], [0.36, 1.83, 9.8], [5.97, 0.91, 10.62], [3.14, 3.28, 1.0], [2.88, 2.19, 6.2], [2.96, 8.0, 10.01], [8.71, 9.18, 8.93], [6.79, 0.86, 2.98], [7.11, 6.58, 9.58], [9.34, 3.83, 3.64], [9.74, 6.01, 2.38], [2.65, 5.97, 5.45], [1.88, 5.88, 1.92], [2.88, 1.48, 8.91], [1.58, 0.53, 1.12], [8.08, 1.19, 9.19], [8.58, 0.08, 6.89], [3.89, 9.75, 7.91], [0.44, 7.47, 8.87], [10.6, 0.11, 5.11], [1.62, 4.26, 4.02]], "Si": [[8.87, 4.2, 8.25], [6.48, 10.35, 4.11], [7.91, 10.46, 8.34], [1.31, 0.96, 8.82]], "Ti": [[6.3, 5.45, 8.42], [5.55, 4.66, 1.73], [5.35, 10.44, 1.31], [8.13, 2.24, 3.18], [2.68, 1.73, 2.0], [9.98, 8.75, 10.15], [0.32, 2.92, 3.6], [9.57, 1.52, 6.27], [3.77, 6.36, 9.72], [1.76, 4.37, 0.9], [1.94, 8.37, 8.36], [0.93, 7.04, 5.71], [5.4, 9.19, 6.83], [8.21, 5.26, 3.1], [0.97, 5.4, 8.44], [10.2, 1.37, 0.84], [4.63, 0.4, 9.04], [7.19, 7.38, 0.54], [1.97, 4.02, 5.93], [7.18, 2.36, 10.3], [4.2, 6.22, 6.69], [2.93, 5.7, 3.5], [3.77, 3.03, 7.83], [7.93, 6.81, 6.17], [9.55, 9.31, 4.67], [3.79, 8.83, 3.94], [1.8, 0.86, 5.44], [0.29, 7.35, 2.34], [2.31, 9.43, 0.69]]}}, "density": {"method": "The volume that VASP's r²SCAN+rVV10 gave after the learned potential's quench.", "known_error": "It was 4% from the measured density (root mean square) in 45 oxide glasses and dense films.", "g_per_cm3": 3.54}, "thermal_conductivity": {"method": "Calculated by the harmonic theory of Allen and Feldman, in r²SCAN+rVV10 without spin, by our plane-wave PAW DFT code. That relaxed the cell's atoms again at its volume, to 0.003 eV/Å, and found its force constants by perturbation theory, at 500 eV and Γ. They were interpolated to 4×4×4 wavevectors, with the long-ranged forces of the Born charges. A mode's diffusivity sums its couplings to the others by the heat flux, and we gave that sum's delta function a Gaussian's standard deviation of 1.2 meV, which is four spacings of the lower half of the modes. The modes have Bose–Einstein statistics, and the structure is frozen at every temperature. Anharmonicity, the long free paths of sound waves, any electrons' heat and a film's interfaces are left out.", "known_error": "It usually reads low, and it failed its check on films. For about 55 bulk oxide glasses at room temperature, it gave a median 0.8 of the measured value, and 0.65 to 1.1 for eight in ten. About a quarter of those were measured as diffusivities, which we multiplied by our own heat capacities. For 19 oxide and nitride films the median was 0.8 too, but that range was 0.5 to 1.6, and it predicted the changes between one laboratory's films no better than assuming none. In–Zn and In–Ga–Zn oxides read 0.45 to 0.75, and no oxide of Hf or Zr could be checked. Other temperatures are nearly unchecked, and the cold values can be much lower still, as Si₃N₄'s was at 100 K.", "cautions": ["Some of these results are doubtful; see the notes after them."], "at_300_k_w_per_m_k": 1.09, "along_x_y_and_z_at_300_k_w_per_m_k": [1.09, 1.11, 1.08], "by_temperature_w_per_m_k": {"100 K": 0.508, "150 K": 0.73, "200 K": 0.89, "250 K": 1.01, "300 K": 1.09, "400 K": 1.2, "500 K": 1.27, "600 K": 1.31}, "notes_on_the_results": {"cautions": ["In this cell, some interpolated modes away from Γ are imaginary, and are left out."]}}, "dielectric_response": {"method": "Perturbation theory in r²SCAN+rVV10 by our DFT code, on a shifted 2×2×2 mesh, with the ions' part from the harmonic modes at Γ. One soft mode can dominate that part in a cell.", "known_error": "These weren't themselves checked against measurements. In 356 oxide cells both constants were a median 2% above those of a method in VASP, whose static constant erred by about 25% against measured oxides. That one was 1.6 to 1.8 times too high for five of nine films with much La or Zr, and only 0.4 to 0.6 of the four highest measured constants, those of Nb₂O₅, SrTa₂O₆, LaLuO₃ and a bismuth borate.", "electronic_dielectric_constant": 4.85, "static_dielectric_constant": 25.5, "mean_born_charges_e": {"O": -2.53, "Si": 4.22, "Ti": 5.17}}, "run_times": ["r²SCAN+rVV10 relaxation, perturbation theory with a field and Allen–Feldman sums in our DFT code (99 atoms): 539 s on 16 vCPUs (AMD EPYC)."]}